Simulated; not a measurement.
{"formula": "Y2C", "space_group": "Fd-3m", "property": "phonon-limited electrical resistivity", "method": {"name": "An attempt at harmonic phonons and their coupling to the electrons by linear response in r²SCAN, without spin–orbit coupling, and then at the Boltzmann equation, whose result our own script scales to the converged plasma energy", "program": "dft", "known_error": "In our tests it gave 0.35 to 1.6 times the measured resistivities of 37 compounds, and typically 0.85 times."}, "notes": ["Spin fluctuations are left out, and if they are strong here they would add to the resistivity."], "caution": "Some of these results are doubtful; see the notes after them.", "values": {"resistivity_300K_microohm_cm": null}, "structure": {"origin_choice": 2, "cell": {"a": 10.341}, "sites": [["Y", "32e", 0.2402, 0.2402, 0.2402], ["C", "16c", 0, 0, 0]], "relaxed_in": "r²SCAN", "starting_structure": "a calculated one from the Alexandria database"}, "ground_state": {"method": "r²SCAN", "program": "dft", "energy_above_hull_meV_per_atom": 17, "magnetic_order": "ferromagnetic"}, "notes_on_the_results": {"notes": ["No value is given. The ground state has moments, which a run in PBEsol didn't keep, and this calculation is of the crystal without them.", "It is a semimetal or a poor metal, with a plasma energy of 1.4 eV in r²SCAN, whose few carriers depend too much on the functional and the mesh. The run's numbers follow all the same. They may be far off.", "The DFT code relaxed the crystal again in r²SCAN, where its volume is 0.1% larger. Linear response gave its harmonic phonons and their coupling to the electrons, on a mesh that stands for a supercell 15 Å wide. The electrons' smearing of 0.4 eV, with which the phonons were calculated, can hide a weak charge-density wave. For the sums over the Fermi surface, the phonons and their coupling were interpolated onto a much denser mesh.", "By the Boltzmann equation, phonons give a perfect crystal 142 μΩ cm at 300 K.", "Carriers, in r²SCAN: a plasma energy of 1.39 eV, 1.06 states per eV per atom at the Fermi level, and a root mean square speed of 0.13 × 10⁶ m/s. The density of states is averaged over much less than 0.1 eV, and a mean over that range differs from it.", "Scattering: λ = 0.38, and λ_tr = 0.39 with each collision counted by how much it turns the current. Half of λ_tr comes from phonons under 17.5 meV. The lifetime, by Drude's formula, is 17.9 fs.", "In μΩ cm, the resistivity is 1207 λ_tr over the square of the plasma energy in eV, times 0.91 for how fully 300 K excites the phonons, and times 0.65 for the rest: the current favours the states that scatter least, and the bands change within kT of the Fermi level. With only the temperature and the phonons' excitation changed, as in Ziman's formula, it rises by 0.393% per K at 300 K, and falls to 18.6 μΩ cm at 77 K, where that formula errs high. Half of the resistivity at 77 K comes from phonons under 14.6 meV.", "The mean free path, weighted by the current, is 4.20 nm. A square wire 8 nm wide along an edge of the cubic cell would have 208 μΩ cm, if its walls scatter every electron diffusely. Wires in other directions may differ: in our two tests on cubic metals, they gave up to 7% more in NiAl, and about twice as much in ReO₃.", "By Drude's formula, the resistivity is scaled from the plasma energy on the Fermi surface's mesh to the converged one. The mean free path isn't scaled, and its change with the mesh isn't given. With an eighth of the points on the mesh for the Fermi surface, the resistivity comes out within 1%, and the wire's differs by 1%. The density of states on the mesh for the Fermi surface is 6% above the converged one, so λ is probably about as much too high. The figure that is given for the states at the Fermi level is the converged one, and not the mesh's. The phonons' own mesh wasn't refined.", "The remaining notes are on the crystal's structure and ground state.", "The crystal lies 17 meV per atom above another structure of this formula, a measured one (COD 1531888) in space group R-3m.", "DFT often gives a metal weak moments that the real one lacks, so this one's may not be real."]}, "run_times": {"this_property": ["r²SCAN single point, 2 runs (12 atoms): 6 s (4×4×4 k-mesh) and 8 s (7×7×7 k-mesh) on 4 vCPUs (Intel Xeon).", "r²SCAN relaxation (12 atoms, 5×5×5 k-mesh, 4 steps): 9 s on 4 vCPUs (Intel Xeon).", "r²SCAN DFPT electron–phonon coupling with its ground state, Boltzmann resistivity and Eliashberg equations (12 atoms, 4×4×4 k-mesh, 2×2×2 q-mesh, 12×12×12 fine k- and q-mesh): 8.3 min on 16 vCPUs (AMD EPYC).", "Together these used 2.2 vCPU-hours."]}}